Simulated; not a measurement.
{"formula": "ZnGa2S4", "space_group": "I-4", "property": "an insulator's quasiparticle gap, with spin–orbit coupling", "method": {"name": "G₀W₀ with spin–orbit coupling, starting from the crystal as relaxed in r²SCAN", "program": "dft", "run_in": "G₀W₀ with spin–orbit coupling", "as_run": ["G₀W₀ from r²SCAN, by the DFT code, on the structure that r²SCAN relaxed in the DFT code, with the screening's full dependence on frequency and without phonons. Each band edge is then moved as spin–orbit coupling moves it in r²SCAN."], "by_quantity": ["band gap, least direct gap: G₀W₀ from r²SCAN, plus r²SCAN's shift by spin–orbit coupling"], "in_general": "One step of many-body perturbation theory corrects the band edges, usually r²SCAN's. With elements beyond Ni, each then moves as spin–orbit coupling moves it in r²SCAN. Excitons and phonons are left out. On 23 heavy-atom crystals it missed measured gaps by 0.2 eV on average and 0.9 at worst, mostly too wide. Beyond those, CsF's was 0.8 too narrow. Copper's filled d levels make gaps about 1 eV too narrow, probably partly because our basis is incomplete. The DFT code calculates the quasiparticle levels, and r²SCAN's with and without the coupling. Our own scripts extrapolate the first in plane waves and k-points, interpolate them onto the crystal's denser bands, and add the coupling's effect.", "caveats": ["No parameter was fitted to measurement, but r²SCAN is G₀W₀'s usual start here because it came nearest to measured gaps in tests, which may have included this crystal."]}, "notes": ["G₀W₀ from r²SCAN, by the DFT code, on the structure that r²SCAN relaxed in the DFT code, with the screening's full dependence on frequency and without phonons. Each band edge is then moved as spin–orbit coupling moves it in r²SCAN."], "structure": {"cell": {"a": 5.311, "c": 10.399}, "sites": [["Zn", "2a", 0, 0, 0], ["Ga", "2b", 0, 0, 0.5], ["Ga", "2c", 0, 0.5, 0.25], ["S", "8g", 0.241, 0.2503, 0.6301]], "relaxed_in": "r²SCAN", "starting_structure": "a calculated one from the Materials Project"}, "values": {"band_gap_by_G₀W₀_plus_r²SCAN's_shift_by_spin–orbit_coupling_in_eV": 3.96, "least_direct_gap_by_G₀W₀_plus_r²SCAN's_shift_by_spin–orbit_coupling_in_eV": 3.96, "excess_of_the_least_direct_gap_over_the_band_gap_by_G₀W₀_plus_r²SCAN's_shift_by_spin–orbit_coupling_in_eV": 0}, "notes_on_the_results": {"notes": ["Band gap in G₀W₀, with spin–orbit coupling: 3.96 eV, direct, at Γ. Other k-points, in another valley or along a flat band, lie so near an edge in energy that whether the gap is direct is too close to tell. Without the coupling the band gap is 3.99 eV. The steps and the error that follow are of that gap.", "In r²SCAN, G₀W₀'s two edge states lie 2.93 eV apart. With bare exact exchange in place of r²SCAN's exchange and correlation they would lie 9.9 eV apart, so screening takes back 6.0 eV. The quasiparticles' weights Z are 0.78 at the top and 0.81 at the bottom.", "Convergence: 32 k-points, with the screening and the empty bands cut off at 100 eV, give an unconverged 3.92 eV. Extrapolating the mesh, from 16 and 32 points, changes that by +0.05 eV. Extrapolating the basis, by runs with harder PAW files and cutoffs of up to 260 eV on a coarser mesh, and by a remainder that is fitted to higher cutoffs in small cells, changes it by +0.02 eV. The numerical error is about ±0.07 eV, mostly from the basis."], "on_the_method": {"caveats": ["The numerical error is about ±0.07 eV, mostly from the basis."], "uncertainty_of_the_calculation": {"band gap": "0.07 eV"}}}, "run_times": {"this_calculation": ["G₀W₀@r²SCAN quasiparticle energies with their ground state, 6 runs (7 atoms): from 5 s (4 k-points, 364 bands, 100 eV screening cutoff) to 41 s (4 k-points, 1,439 bands, 260 eV screening cutoff) on 4 vCPUs (AMD EPYC), summing to 1.8 min.", "r²SCAN single point with band energies (7 atoms, 75 k-points, bands at 4 k-points): 5 s on 4 vCPUs (Intel Xeon 6975P-C).", "r²SCAN+SOC single point with band energies (7 atoms, 75 k-points, with a search for the band edges over many further k-points): 13 s on 16 vCPUs (Intel Xeon).", "Together these used 11 vCPU-minutes."]}}